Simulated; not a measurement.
{"series": "Crystals of M(C12H10N3)2(NtBu)2 (C12H10N3 is c1ccc(N=N[N-]c2ccccc2)cc1; NtBu is CC(C)(C)[N-2])", "what_changes": "the metal M, or the crystal's form", "about": "These values are gathered from the members' own records, and the series may have further members that aren't given here. A pair of members is compared in the methods that have both. The methods disagree on it if two put it in opposite orders, each by more than any stated margin, and it's otherwise too close to tell if one is within that margin. Signs are counted likewise. A percentage is null where the mean size is within the margin. Agreement between methods doesn't show that they're right.", "quantities": [{"quantity": "the static energy of sublimation, in kJ/mol", "methods_and_checks": ["Plane-wave PAW DFT in VASP 6.6.1, at 520 eV, without spin–orbit coupling. rev-vdW-DF2 relaxed the crystal, with its cell and in its starting symmetry unless a mode at Γ proved clearly unstable, and the free molecule. r²SCAN-D4, r²SCAN+rVV10 and, in all but the dearest crystals, PBE0-D4 are single points on those structures. The compound is taken to stay this crystal and to evaporate whole: melting, other crystal forms, the loss of a ligand and decomposition weren't calculated, so a value doesn't show that it can be sublimed. In a check against measurements, rev-vdW-DF2 met our marks for enthalpies and temperatures, but missed our mark for changes between like compounds. They're mostly halides, carbonyls, cyclopentadienyls and β-diketonates, with no amide or alkoxide. Some vibrations, single points and gases' shapes were redone after its first scores. On 69 measured crystals the enthalpy's mean error was 13% in rev-vdW-DF2, 13% in r²SCAN-D4, 19% in r²SCAN+rVV10 and 11% in PBE0-D4, with biases of +8%, +3%, +17% and +3%. Part of that is the measurements', as two of one compound differ by 13% on average, in the 39 that have several. In rev-vdW-DF2 the change between 92 like pairs was off by 14 kJ/mol (81% of its mean size), with the right sign in 40 of the 53 changes of 10 kJ/mol or more. On 29, the kelvins at which a measured pressure is reached were off by 8%, 12%, 8% and 12%, in that order of methods, and the pressures by a mean 1.0, 1.6, 1.0 and 1.7 powers of ten. For the 16 metal-organics, hypothetical packings included, log10 of the calculated pressure over the measured one averaged +1.2, +1.9, +0.1 and +2.4, and 9 M(acac)3's entropies of sublimation were 12 to 20% too high, which r²SCAN+rVV10's high enthalpies offset. Hypothetical packings were off by 24% in 25 enthalpies and 15% in 6 temperatures, in rev-vdW-DF2. The worst temperature, ZrBr4's, was off by -44%."], "members": [{"member": "Mo(C12H10N3)2(NtBu)2 in P2_1/c, COD 7006917", "rev-vdW-DF2": 179.5, "r²SCAN-D4": 165.5, "r²SCAN+rVV10": 186.0, "PBE0-D4": 162.7}, {"member": "W(C12H10N3)2(NtBu)2 in P-1, COD 7006918", "rev-vdW-DF2": 178.4, "r²SCAN-D4": 167.3, "r²SCAN+rVV10": 188.8, "PBE0-D4": 162.8}], "agreement": {"margin": 2.0, "all methods": {"on_each_member's_sign": {"agree": 2, "disagree": 0}, "on_each_pair's_order": {"agree": 0, "disagree": 0, "too_close_to_tell": 1}}, "r²SCAN-D4 against rev-vdW-DF2": {"on_each_member's_sign": {"agree": 2, "disagree": 0}, "on_each_pair's_order": {"agree": 0, "disagree": 0, "too_close_to_tell": 1}, "mean_difference": -12.5, "mean_absolute_difference_as_percent_of_the_mean_size": 7.0, "mean_absolute_difference_in_changes_between_members_as_percent_of_their_mean_size": null}, "r²SCAN+rVV10 against rev-vdW-DF2": {"on_each_member's_sign": {"agree": 2, "disagree": 0}, "on_each_pair's_order": {"agree": 0, "disagree": 0, "too_close_to_tell": 1}, "mean_difference": 8.45, "mean_absolute_difference_as_percent_of_the_mean_size": 4.7, "mean_absolute_difference_in_changes_between_members_as_percent_of_their_mean_size": null}, "PBE0-D4 against rev-vdW-DF2": {"on_each_member's_sign": {"agree": 2, "disagree": 0}, "on_each_pair's_order": {"agree": 0, "disagree": 0, "too_close_to_tell": 1}, "mean_difference": -16.2, "mean_absolute_difference_as_percent_of_the_mean_size": 9.1, "mean_absolute_difference_in_changes_between_members_as_percent_of_their_mean_size": null}}}]}